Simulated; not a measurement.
{"formula": "CaRuIn4", "space_group": "Cmcm", "property": "Bader charges", "method": {"name": "r²SCAN, with Bader's analysis of the density", "program": "our DFT code", "known_error": "In our tests on over 100 crystals, our DFT code's and VASP's mean charges of an element differed by 0.01 e in the median, and by about 0.3 e at most, in perchlorates, where our DFT code's match a calculation with all the electrons."}, "notes": ["Sites are numbered by element in the order of the structure's list, and are given only where an element's atoms differ by 0.05 e or more.", "A Bader charge is not an oxidation state: in a salt it's usually smaller, and in an alloy it also counts how the atoms share the space.", "Our own script averages the atoms' charges, and gives any maximum of the density on a bond between two like atoms of a non-metal or metalloid to those atoms.", "Electrons between the atoms, as in an electride, count as an atom's unless the density has a maximum there."], "values": {"mean_charges_e": {"Ca": 1.38, "Ru": -1.04, "In": -0.09}, "charges_of_unlike_sites_e": {"In1": -0.32, "In2": -0.1, "In3": 0.04}, "mean_basin_volumes_Å3": {"Ca": 15.1, "Ru": 23.1, "In": 25.6}}, "structure": {"cell": {"a": 4.435, "b": 16.973, "c": 7.462}, "sites": [["Ca", "4c", 0, 0.3714, 0.25], ["Ru", "4c", 0, 0.7261, 0.25], ["In", "4a", 0, 0, 0], ["In", "4c", 0, 0.5687, 0.25], ["In", "8f", 0, 0.1847, 0.0479]], "relaxed_in": "r²SCAN", "starting_structure": "a calculated one from the Alexandria database"}, "ground_state": {"method": "r²SCAN", "program": "our DFT code", "energy_above_hull_meV_per_atom": 123, "magnetic_order": "none"}, "run_times": {"this_property": ["Our DFT code, r²SCAN single point with Bader charges (12 atoms, 360 k-points): 26 s on 16 vCPUs (Intel Xeon)."]}}